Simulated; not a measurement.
{"formula": "Ca12Zn5In", "space_group": "Immm", "property": "surface energy and work function", "of": {"face": "(0 1 1)", "terminations": ["2 Ca, with Zn at 0.47 Å beneath it as cut", "2 Ca, with Zn at 0.11 Å beneath it as cut"]}, "method": {"name": "r²SCAN on a slab", "program": "dft", "known_error": "In our r²SCAN tests on four faces of Fe and Ni, work functions were 0.25 to 1.0 eV too low, and Fe's mean surface energy matched measurement; other magnets' are untested."}, "notes": ["The slab was started in the crystal's magnetic order, and no other was tried at the face.", "The surface stress is rough: in our test on one face of a metal, it went from 0.8 to 1.9 N/m with the mesh and the thickness.", "The slab's two sides differ, so its energy and stress are their means, and any pair of numbers is in the order of the terminations.", "The slab is bare and stoichiometric. A learned potential (PET-OMat) chose its cut and starting positions, from which r²SCAN relaxed it, with its middle held. A reconstruction may have been missed, and no other thickness was tried.", "The remaining notes are on the crystal's structure and ground state.", "r²SCAN can give a metal moments that are too large, or that the real one lacks, and can choose the wrong order."], "caution": "The crystal's structure or ground state is in some doubt; see the notes after the results.", "structure": {"cell": {"a": 9.938, "b": 10.338, "c": 10.879}, "sites": [["Ca", "8l", 0, 0.1891, 0.2424], ["Ca", "8m", 0.3018, 0, 0.3327], ["Ca", "8n", 0.2792, 0.1808, 0], ["Zn", "2a", 0, 0, 0], ["Zn", "4g", 0, 0.3471, 0], ["Zn", "4j", 0.5, 0, 0.1178], ["In", "2c", 0.5, 0.5, 0]], "relaxed_in": "r²SCAN", "starting_structure": "a calculated one from the Alexandria database", "slab": {"atoms": 36, "thickness_A": 15.0, "surface_cell": {"a": 9.0, "b": 9.0, "gamma": 113.0}}}, "values": {"mean_surface_energy_J_per_m2": 0.64, "work_function_eV": [2.63, 2.61], "mean_tensile_surface_stress_averaged_over_directions_N_per_m": 0.7, "outer_atoms_move_out_from_slab_middle_A": [{"Ca": 0.01}, {"Ca": 0.04}]}, "ground_state": {"method": "r²SCAN", "program": "dft", "energy_above_hull_meV_per_atom": 14, "magnetic_order": "ferromagnetic", "kind_of_order_is_decided_in_this_method": false}, "notes_on_the_results": {"notes": ["The cut breaks 22.8 Ca–Ca (3.71 to 4.08 Å), 9.4 Ca–Zn (3.06 to 3.56 Å) and 4.0 Ca–In (3.42 to 3.96 Å) bonds per nm², for the two new faces together.", "Another cut of this face gives 0.65 J/m², as the mean of its two sides.", "Another cut of this face gives 0.68 J/m².", "The remaining notes are on the crystal's structure and ground state.", "The magnetic order is undecided, since no order with opposed spins was tried."]}, "run_times": {"this_property": ["The learned potential PET-OMat, first guess at the structure, which DFT may not use (18 atoms): 9 s on 4 vCPUs (AMD EPYC).", "The learned potential PET-OMat, screening and relaxations of candidate slabs, 3 runs (at most 96 atoms): from 83 s (1 face) to 3.5 min (13 faces) on 16 vCPUs, summing to 7.0 min.", "r²SCAN relaxation in a fixed cell, 7 runs (spin-polarised, cell with vacuum): from 4.2 min (54 atoms, 16 k-points, 5 steps) to 28 min (72 atoms, 15 k-points, 7 steps) on 16 vCPUs, summing to 1.7 h.", "r²SCAN single point, 11 runs (spin-polarised): from 3.3 min (18 atoms, 441 k-points) to 47 min (72 atoms, 28 k-points, cell with vacuum) on 16 vCPUs, summing to 2.4 h.", "Together these used 67 vCPU-hours.", "These runs were for 6 cuts of its faces together."]}}